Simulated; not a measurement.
{"formula": "KMnCrSe3", "space_group": "P2_1/m", "property": "Bader charges", "method": {"name": "r²SCAN, with Bader's analysis of the density", "program": "our DFT code", "known_error": "In our tests on over 100 crystals, our DFT code's and VASP's mean charges of an element differed by 0.01 e in the median, and by about 0.3 e at most, in perchlorates, where our DFT code's match a calculation with all the electrons."}, "notes": ["Sites are numbered by element in the order of the structure's list, and are given only where an element's atoms differ by 0.05 e or more.", "A Bader charge is not an oxidation state: in a salt it's usually smaller, and in an alloy it also counts how the atoms share the space.", "Our own script averages the atoms' charges, and gives any maximum of the density on a bond between two like atoms of a non-metal or metalloid to those atoms.", "The remaining notes are on the crystal's structure and ground state.", "r²SCAN can choose the wrong magnetic order, or give one to a crystal that really has none."], "caution": "The crystal's structure or ground state is in some doubt; see the notes after the results.", "structure": {"cell": {"a": 8.486, "b": 3.878, "c": 9.672, "beta": 111.62}, "sites": [["K", "2e", 0.2245, 0.25, 0.2435], ["Mn", "2e", 0.0794, 0.25, 0.6114], ["Cr", "2e", 0.6716, 0.25, 0.1411], ["Se", "2e", 0.1278, 0.25, 0.874], ["Se", "2e", 0.5281, 0.25, 0.8636], ["Se", "2e", 0.7685, 0.25, 0.4466]], "relaxed_in": "r²SCAN", "starting_structure": "a calculated one from the Alexandria database"}, "values": {"mean_charges_e": {"K": 0.82, "Mn": 0.98, "Cr": 1.25, "Se": -1.02}, "charges_of_unlike_sites_e": {"Se1": -1.06, "Se2": -0.9, "Se3": -1.1}, "mean_basin_volumes_Å3": {"K": 22.0, "Mn": 13.2, "Cr": 11.2, "Se": 33.1}}, "ground_state": {"method": "r²SCAN", "program": "our DFT code", "energy_above_hull_meV_per_atom": 21, "magnetic_order": "antiferromagnetic"}, "notes_on_the_results": {"notes": ["The remaining notes are on the crystal's structure and ground state.", "Without a U, the gap in r²SCAN of a compound with moments on an open d shell can be several times too narrow."]}, "run_times": {"this_property": ["Our DFT code, r²SCAN single point with Bader charges (24 atoms, 72 k-points, spin-polarised): 3.3 min on 16 vCPUs (Intel Xeon)."]}}